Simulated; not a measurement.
{"formula": "La4Zr3O12", "space_group": "P1", "property": "point defect", "of": {"defect": "Nb on Zr's site", "site": ["Zr", "1a", 0.7177, 0.4068, 0.8758]}, "method": {"name": "DD-RSH-CAM supercell at one k-point, with the atoms held where r²SCAN left them after a search in PBEsol, and corrected for its size", "program": "VASP 6.6.1, with our DFT code for the band gap and the permittivities, and pydefect 0.10.1 for the correction", "known_error": "Seventeen donors' levels were 0.19 eV from measured ones on average, but the six deeper than 0.1 eV were 0.4 off and the worst 1.7."}, "notes": ["VASP then ran DD-RSH-CAM on five of the defect's structures and on the perfect cell, with the atoms held. Those are the states that were stable in r²SCAN or might become so, with any other spin that lay lowest in PBEsol but that neither of the two could hold, and the hybrid hasn't tested any other charge. The valence-band top is the perfect cell's highest level, moved by r²SCAN's step from its k-point to the true top, and the gap of 6.6 eV is DD-RSH-CAM's by our DFT code. DD-RSH-CAM's share of exact exchange falls from 100% at short range to 22% at long range, which is the inverse of the crystal's electronic permittivity, and is half way between at 0.3 Å. Where a band edge is made of d levels whose shell isn't full, DD-RSH-CAM's gap can be far too wide: by 1 to 3 eV in the monoxides from MnO to NiO (Liu et al., 2020, J. Phys.: Condens. Matter 32, 015502). In our tests it is 0.7 eV too wide in TiO₂, whose shell is empty, and in LiCoO₂, whose cobalt has no moment, it is 6.5 eV where HSE06 gives 4.2.", "Where Nb has a partly filled d or f shell, its levels are less sure, since its structures and spins come from semilocal functionals, and a hybrid too can misplace such a shell. Much of the conduction-band bottom lies on La, whose 4f levels r²SCAN misplaces, so the defect's levels are less sure than usual.", "Each charge's spin was chosen at a k-point that splits degenerate levels, and in PBEsol unless another came close there, so a higher one may be the true one. Only the nearest neighbours are listed, so longer bonds may be left out.", "The remaining notes are on the crystal's structure and ground state.", "The gap in r²SCAN is typically 20 to 30% too narrow, by our tests."], "caution": "Some of these results are doubtful; see the notes after them.", "values": {"host_band_gap_eV": 6.57, "stable_charges": [1, 0, -1, -2, -3], "transition_levels": [{"charges": "+1/0", "above_valence_band_eV": 4.49, "below_conduction_band_eV": 2.08}, {"charges": "0/-1", "above_valence_band_eV": 5.29, "below_conduction_band_eV": 1.27}, {"charges": "-1/-2", "above_valence_band_eV": 5.74, "below_conduction_band_eV": 0.83}, {"charges": "-2/-3", "above_valence_band_eV": 6.0, "below_conduction_band_eV": 0.56}]}, "structure": {"cell": {"a": 6.622, "b": 6.635, "c": 6.638, "alpha": 98.03, "beta": 98.81, "gamma": 100.44}, "sites": [["La", "1a", 0, 0, 0], ["La", "1a", 0.0981, 0.2662, 0.5671], ["La", "1a", 0.4024, 0.788, 0.7201], ["La", "1a", 0.5629, 0.0938, 0.2636], ["Zr", "1a", 0.3245, 0.5352, 0.1561], ["Zr", "1a", 0.7177, 0.4068, 0.8758], ["Zr", "1a", 0.8445, 0.7008, 0.4631], ["O", "1a", 0.023, 0.3791, 0.9584], ["O", "1a", 0.1016, 0.9446, 0.6737], ["O", "1a", 0.1052, 0.5824, 0.4159], ["O", "1a", 0.275, 0.2513, 0.2676], ["O", "1a", 0.2855, 0.81, 0.0546], ["O", "1a", 0.3974, 0.4544, 0.8392], ["O", "1a", 0.5244, 0.7588, 0.4076], ["O", "1a", 0.6384, 0.0971, 0.9184], ["O", "1a", 0.663, 0.4872, 0.1846], ["O", "1a", 0.7522, 0.3183, 0.5696], ["O", "1a", 0.7701, 0.6994, 0.7692], ["O", "1a", 0.8801, 0.9529, 0.3097]], "relaxed_in": "r²SCAN", "starting_structure": "a guess, made by putting other elements into another crystal's structure, and relaxing or resizing it with learned potentials"}, "ground_state": {"method": "r²SCAN", "program": "our DFT code", "energy_above_hull_meV_per_atom": 65, "magnetic_order": "none"}, "notes_on_the_results": {"notes": ["Charges from +1 to −3 were calculated, in a supercell of 57 atoms whose images lie 9.5 Å apart. There, at one mean-value k-point, away from Γ, VASP relaxed 23 defect structures with PBEsol, and then, with r²SCAN, the best at each charge that the defect held. A relaxation stops, often at its first step in the second functional, once it is predicted to gain under 4 meV more in the first or 8 meV in the second, and that gain is counted. One that runs out of steps may have up to 50 meV left. The size correction (after Kumagai and Oba) uses a static permittivity of 22 to 30 by axis. Of three sites it is on the one that is lowest at a charge of +1, by 0.14 and 0.33 eV in PBEsol. Its other charges were started only there, and on another site its levels may differ.", "As the Fermi level rises through the gap, the defect's charge goes from +1 to 0, then −1, then −2, then −3. (+1/0) lies 4.49 eV above the valence-band top and 2.08 eV below the conduction-band bottom. (0/−1) lies 5.29 eV above the valence-band top and 1.27 eV below the conduction-band bottom. (−1/−2) lies 5.74 eV above the valence-band top and 0.83 eV below the conduction-band bottom. (−2/−3) lies 6.00 eV above the valence-band top and 0.56 eV below the conduction-band bottom.", "Counting from the valence-band top, the study from r²SCAN's energies, in HSE06's gap of 5.5 eV, has (+1/0) at 3.98 eV; (0/−1) at 4.55 eV; (−1/−2) at 4.75 eV; (−2/−3) at 4.99 eV. That puts (+1/0) 1.49 eV, (0/−1) 0.92 eV, (−1/−2) 0.72 eV and (−2/−3) 0.48 eV below HSE06's conduction-band bottom.", "At a charge of +1, it has 6 O at 1.94 to 2.14 Å, where Zr had 6 O at 2.06 to 2.18 Å. At a charge of 0, with one unpaired electron and 92% of the atoms' spin on one Nb, it has 6 O at 2.05 to 2.16 Å, where Zr had 6 O at 2.06 to 2.18 Å. At a charge of −1, with two unpaired electrons and 90% of the atoms' spin on one Nb, it has 6 O at 2.11 to 2.27 Å, where Zr had 6 O at 2.06 to 2.18 Å. At a charge of −2, with one unpaired electron and 83% of the atoms' spin on one Nb, it has 6 O at 2.12 to 2.42 Å, where Zr had 6 O at 2.06 to 2.18 Å, and lies 0.3 Å off the site. At a charge of −3, it has 6 O at 2.10 to 2.24 Å, where Zr had 6 O at 2.06 to 2.18 Å.", "At a charge of −2, DD-RSH-CAM leaves a force of 0.9 eV/Å, net of any in the perfect cell, on an atom, so that state might gain up to some tenths of an eV by relaxing.", "In r²SCAN another spin lay about as low at a charge of −1 and −2. The hybrid may not have been run with that spin, so such a charge may be more stable than it seems here.", "In the study in r²SCAN, the last electron at a charge of −2 and −3 is bound hardly more deeply, if at all, than one that traps itself in the perfect crystal, which gains 0.66 eV with its self-interaction avoided. So it may belong or pass to the host, and those charges may not be stable.", "The remaining notes are on the crystal's structure and ground state.", "Another structure of this formula, one built by analogy with a form of Y₄Zr₃O₁₂, in space group P-1, lies 24 meV per atom below the crystal."]}, "run_times": {"this_property": ["Our DFT code, r²SCAN DFPT permittivity and Born charges with their ground state (19 atoms, 36 k-points, further k-points of its own for the field's response): 19 s on 16 vCPUs (AMD EPYC).", "Our DFT code, RPA@r²SCAN dielectric matrix at one q-point with its ground state (19 atoms, 2 k-points, 1,165 empty bands, 150 eV screening cutoff): 27 s on 16 vCPUs (AMD EPYC).", "Our DFT code, DD-RSH-CAM single point (19 atoms, 3×3×3 k-mesh): 2.6 min on 16 vCPUs (AMD EPYC).", "Our DFT code, DD-RSH-CAM's screened stand-in single point with band energies (19 atoms, 3×3×3 k-mesh, bands at 6 k-points): 3.5 min on 16 vCPUs (AMD EPYC).", "Our DFT code, r²SCAN single point (19 atoms, 36 k-points): 22 s on 4 vCPUs (AMD EPYC).", "Our DFT code, HSE06 single point with band energies (19 atoms, 3×3×3 k-mesh, bands at 6 k-points): 2.9 min on 16 vCPUs (AMD EPYC).", "Our DFT code, r²SCAN single point with band energies (19 atoms, 75 k-points, bands at 4 k-points): 12 s on 16 vCPUs (AMD EPYC).", "Our DFT code, r²SCAN DFPT Γ-point phonons, permittivity and Born charges with their ground state (19 atoms, 36 k-points, further k-points of its own for the field's response): 81 s on 16 vCPUs (AMD EPYC).", "pydefect, finite-size charge corrections, 30 runs: 2 to 4 s each on 4 vCPUs, summing to 79 s.", "Its runs, timed or not, include those on the perfect crystal, and the semilocal search for the defect's structures."]}}